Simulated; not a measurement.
{"formula": "SrPtAs", "space_group": "P-6m2", "property": "orbital make-up of the electronic states", "method": {"name": "r²SCAN, with Löwdin's projections of the states", "program": "our DFT code", "known_error": "In our tests on 61 crystals, our DFT code and VASP agreed within 0.05 eV on a centre and 1 point on a share nine times in ten, but another choice of orbitals often changes a share by 10 to 60% of itself, and typically moves a centre by 0.1 eV, or by 0.3 for an early metal's d and 0.7 for a metal's p."}, "notes": ["Our DFT code projects the states on free atoms' orbitals, made orthogonal by Löwdin's method, and our own script averages over energy, so counts and shares are approximate.", "A shell's centre is the mean energy of the middle 80% of its filled states, over all its element's atoms, and its marks are the means around their 10% and 90% points. Its count includes its share of the bonds, so a formally empty shell has one too.", "Energies are from the Fermi level, and states are counted down to −12 eV, or −17 for As 4s and As 4p. A shell may have gaps between its marks, so its centre is a mean and needn't be a level. Weight in a distant band can pull a mark far out, and the centre too.", "Densities of states are of both spins, and are converged to about 5%, except beside narrow peaks and in dips. Those at the Fermi level are averaged over about 0.1 eV, so beside a steep edge they take in its tail.", "The rest of the states lies in shells that aren't named, such as most elements' outer s, or in no orbital, as between the atoms. Most metals' empty p shells aren't projected on, so their neighbours' counts and shares take in part of that weight.", "The empty d shell of Sr is projected on for the shares, and not for the counts.", "The d shell of Sr is wide enough to take in part of the neighbours' states, so its weight at the Fermi level can be too high.", "These states are calculated without spin–orbit coupling, which would split Pt 5d."], "structure": {"cell": {"a": 4.269, "c": 4.493}, "sites": [["Sr", "1a", 0, 0, 0], ["Pt", "1d", "1/3", "2/3", 0.5], ["As", "1f", "2/3", "1/3", 0.5]], "relaxed_in": "r²SCAN", "starting_structure": "a calculated one from the Alexandria database"}, "values": {"filled_shells": {"Pt 5d": {"electrons_per_atom": 9.2, "centre_eV": -3.08, "lower_mark_eV": -4.9, "upper_mark_eV": -1.3}, "As 4s": {"electrons_per_atom": 1.7, "centre_eV": -11.24, "lower_mark_eV": -11.8, "upper_mark_eV": -6.1}, "As 4p": {"electrons_per_atom": 4.1, "centre_eV": -3.16, "lower_mark_eV": -5.5, "upper_mark_eV": -0.4}}, "states_at_the_fermi_level_per_eV_per_atom": 0.48, "mean_states_per_eV_per_atom_in_ranges_from_the_fermi_level": {"−1.5 to 0 eV": 0.65, "−0.3 to 0 eV": 0.6, "0 to 0.3 eV": 0.38, "0 to 1.5 eV": 0.28}, "shares_at_the_fermi_level_percent": {"As 4p": 42, "Pt 5d": 33, "Sr 4d": 17, "As 4s": 2, "the rest": 6}, "states_at_the_fermi_level_per_eV_per_atom_of_its_element": {"Sr 4d": 0.25, "Pt 5d": 0.47, "As 4s": 0.031, "As 4p": 0.6}}, "ground_state": {"method": "r²SCAN", "program": "our DFT code", "energy_above_hull_meV_per_atom": 7, "magnetic_order": "none"}, "notes_on_the_results": {"notes": ["Within 1.5 eV of the Fermi level the density of states, per eV and atom and averaged over about 0.1 eV, is highest (0.78) at −0.50 eV. It stays above half of that from −1.98 to +0.13 eV, which reaches beyond those 1.5 eV. Within 1.5 eV of the Fermi level it is lowest (0.16) at +0.75 eV.", "The remaining notes are on the crystal's structure and ground state.", "The crystal lies 7 meV per atom above another structure of this formula, one from Alexandria in space group I4_1md."]}, "run_times": {"this_property": ["Our DFT code, r²SCAN single point with density of states, 2 runs (3 atoms, 800 k-points, 4,860-point k-mesh for the density of states): 42 to 48 s each on 4 vCPUs (Intel Xeon).", "Of these, the runs added for the analysis of the shells (methods run: r²SCAN) used 3.2 vCPU-minutes.", "Of these, the runs added for the analysis of the Fermi level (methods run: r²SCAN) used 2.8 vCPU-minutes.", "A calculation may also rest on runs that weren't added for it."]}}